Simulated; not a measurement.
{"series": "Core levels after adsorption of AcOH on α-Al₂O₃(1-102)", "what_changes": "how the surface is ended", "about": "These values are gathered from the members' own records, and the series may have further members that aren't given here. A pair of members is compared in the methods that have both. The methods disagree on it if two put it in opposite orders, each by more than any stated margin, and it's otherwise too close to tell if one is within that margin. Signs are counted likewise. A percentage is null where the mean size is within the margin. Agreement between methods doesn't show that they're right.", "quantities": [{"quantity": "O 1s binding energy from the clean face's vacuum level, in eV", "methods_and_checks": ["Plane-wave PAW DFT in VASP 6.6.1, as the difference of total energies with and without a core hole, corrected on a surface for the hole's periodic images. Each functional takes the same structure, which r²SCAN+rVV10 in our DFT code relaxed, mostly from a learned potential's proposal. Each element's binding energies are tied to one measured line, so the functionals' agreement on their size shows little, and it's their changes between members that test them. The runs have a frozen core, and on our test molecules r²SCAN's 2p shifts of Al, Si, P and S were on average 6 to 7% larger than all-electron PySCF's, by up to 0.6 eV, and some metals' were off by as large a share or more. A small shift whose initial- and final-state parts nearly cancel can be off by a larger one. A member with unlike atoms of an element gives the sort that its note names. Unless the quantity names an element, that atom can be of another element from one member to the next, as the one that binds comes first. Outside metals each face has its own zero, its vacuum level, so a change of binding energy between faces includes that of their potentials, and spectra wouldn't show it as it stands. Members can differ in their site and coverage, and their own records have the known errors."], "members": [{"member": "bare α-Al₂O₃(1-102)", "note": "1s of O in AcOH, bonded to C, and to Al of the surface", "r²SCAN": 537.07, "HSE06": 536.98, "PBEsol": 537.14}, {"member": "hydroxylated α-Al₂O₃(1-102), with 4.1 terminal OH and 4.1 bridging OH per nm²", "note": "1s of O in AcOH, bonded to C, and to Al of the surface", "r²SCAN": 536.47, "HSE06": 536.41, "PBEsol": 536.5}], "agreement": {"margin": 0.1, "all methods": {"on_each_member's_sign": {"agree": 2, "disagree": 0}, "on_each_pair's_order": {"agree": 1, "disagree": 0}}, "HSE06 against r²SCAN": {"on_each_member's_sign": {"agree": 2, "disagree": 0}, "on_each_pair's_order": {"agree": 1, "disagree": 0}, "mean_difference": -0.075, "mean_absolute_difference_as_percent_of_the_mean_size": 0.0, "mean_absolute_difference_in_changes_between_members_as_percent_of_their_mean_size": 5.0}, "PBEsol against r²SCAN": {"on_each_member's_sign": {"agree": 2, "disagree": 0}, "on_each_pair's_order": {"agree": 1, "disagree": 0}, "mean_difference": 0.05, "mean_absolute_difference_as_percent_of_the_mean_size": 0.0, "mean_absolute_difference_in_changes_between_members_as_percent_of_their_mean_size": 6.7}}}, {"quantity": "shift from free AcOH's O bonded to C, in eV", "methods_and_checks": ["Plane-wave PAW DFT in VASP 6.6.1, as the difference of total energies with and without a core hole, corrected on a surface for the hole's periodic images. Each functional takes the same structure, which r²SCAN+rVV10 in our DFT code relaxed, mostly from a learned potential's proposal. Each element's binding energies are tied to one measured line, so the functionals' agreement on their size shows little, and it's their changes between members that test them. The runs have a frozen core, and on our test molecules r²SCAN's 2p shifts of Al, Si, P and S were on average 6 to 7% larger than all-electron PySCF's, by up to 0.6 eV, and some metals' were off by as large a share or more. A small shift whose initial- and final-state parts nearly cancel can be off by a larger one. A member with unlike atoms of an element gives the sort that its note names. Unless the quantity names an element, that atom can be of another element from one member to the next, as the one that binds comes first. Outside metals each face has its own zero, its vacuum level, so a change of binding energy between faces includes that of their potentials, and spectra wouldn't show it as it stands. Members can differ in their site and coverage, and their own records have the known errors."], "members": [{"member": "bare α-Al₂O₃(1-102)", "note": "1s of O in AcOH, bonded to C, and to Al of the surface; counted from free AcOH's O bonded to C", "r²SCAN": -1.12, "HSE06": -1.22, "PBEsol": -1.12}, {"member": "hydroxylated α-Al₂O₃(1-102), with 4.1 terminal OH and 4.1 bridging OH per nm²", "note": "1s of O in AcOH, bonded to C, and to Al of the surface; counted from free AcOH's O bonded to C", "HSE06": -1.79, "PBEsol": -1.76}]}, {"quantity": "C 1s binding energy from the clean face's vacuum level, in eV", "methods_and_checks": ["Plane-wave PAW DFT in VASP 6.6.1, as the difference of total energies with and without a core hole, corrected on a surface for the hole's periodic images. Each functional takes the same structure, which r²SCAN+rVV10 in our DFT code relaxed, mostly from a learned potential's proposal. Each element's binding energies are tied to one measured line, so the functionals' agreement on their size shows little, and it's their changes between members that test them. The runs have a frozen core, and on our test molecules r²SCAN's 2p shifts of Al, Si, P and S were on average 6 to 7% larger than all-electron PySCF's, by up to 0.6 eV, and some metals' were off by as large a share or more. A small shift whose initial- and final-state parts nearly cancel can be off by a larger one. A member with unlike atoms of an element gives the sort that its note names. Unless the quantity names an element, that atom can be of another element from one member to the next, as the one that binds comes first. Outside metals each face has its own zero, its vacuum level, so a change of binding energy between faces includes that of their potentials, and spectra wouldn't show it as it stands. Members can differ in their site and coverage, and their own records have the known errors."], "members": [{"member": "bare α-Al₂O₃(1-102)", "note": "1s of C in AcOH, bonded to 2 O and C, and to O of the surface", "r²SCAN": 294.91, "HSE06": 295.13, "PBEsol": 294.8}, {"member": "hydroxylated α-Al₂O₃(1-102), with 4.1 terminal OH and 4.1 bridging OH per nm²", "note": "1s of C in AcOH, bonded to 2 O and C, and to O of the surface", "r²SCAN": 294.6, "HSE06": 294.78, "PBEsol": 294.45}], "agreement": {"margin": 0.1, "all methods": {"on_each_member's_sign": {"agree": 2, "disagree": 0}, "on_each_pair's_order": {"agree": 1, "disagree": 0}}, "HSE06 against r²SCAN": {"on_each_member's_sign": {"agree": 2, "disagree": 0}, "on_each_pair's_order": {"agree": 1, "disagree": 0}, "mean_difference": 0.2, "mean_absolute_difference_as_percent_of_the_mean_size": 0.1, "mean_absolute_difference_in_changes_between_members_as_percent_of_their_mean_size": 12.9}, "PBEsol against r²SCAN": {"on_each_member's_sign": {"agree": 2, "disagree": 0}, "on_each_pair's_order": {"agree": 1, "disagree": 0}, "mean_difference": -0.13, "mean_absolute_difference_as_percent_of_the_mean_size": 0.0, "mean_absolute_difference_in_changes_between_members_as_percent_of_their_mean_size": 12.9}}}, {"quantity": "shift from free AcOH's C bonded to 2 O and C, in eV", "methods_and_checks": ["Plane-wave PAW DFT in VASP 6.6.1, as the difference of total energies with and without a core hole, corrected on a surface for the hole's periodic images. Each functional takes the same structure, which r²SCAN+rVV10 in our DFT code relaxed, mostly from a learned potential's proposal. Each element's binding energies are tied to one measured line, so the functionals' agreement on their size shows little, and it's their changes between members that test them. The runs have a frozen core, and on our test molecules r²SCAN's 2p shifts of Al, Si, P and S were on average 6 to 7% larger than all-electron PySCF's, by up to 0.6 eV, and some metals' were off by as large a share or more. A small shift whose initial- and final-state parts nearly cancel can be off by a larger one. A member with unlike atoms of an element gives the sort that its note names. Unless the quantity names an element, that atom can be of another element from one member to the next, as the one that binds comes first. Outside metals each face has its own zero, its vacuum level, so a change of binding energy between faces includes that of their potentials, and spectra wouldn't show it as it stands. Members can differ in their site and coverage, and their own records have the known errors."], "members": [{"member": "bare α-Al₂O₃(1-102)", "note": "1s of C in AcOH, bonded to 2 O and C, and to O of the surface; counted from free AcOH's C bonded to 2 O and C", "r²SCAN": -0.35, "HSE06": -0.34, "PBEsol": -0.37}, {"member": "hydroxylated α-Al₂O₃(1-102), with 4.1 terminal OH and 4.1 bridging OH per nm²", "note": "1s of C in AcOH, bonded to 2 O and C, and to O of the surface; counted from free AcOH's C bonded to 2 O and C", "r²SCAN": -0.66, "HSE06": -0.7, "PBEsol": -0.72}], "agreement": {"margin": 0.1, "all methods": {"on_each_member's_sign": {"agree": 2, "disagree": 0}, "on_each_pair's_order": {"agree": 1, "disagree": 0}}, "HSE06 against r²SCAN": {"on_each_member's_sign": {"agree": 2, "disagree": 0}, "on_each_pair's_order": {"agree": 1, "disagree": 0}, "mean_difference": -0.015, "mean_absolute_difference_as_percent_of_the_mean_size": 5.0, "mean_absolute_difference_in_changes_between_members_as_percent_of_their_mean_size": 16.1}, "PBEsol against r²SCAN": {"on_each_member's_sign": {"agree": 2, "disagree": 0}, "on_each_pair's_order": {"agree": 1, "disagree": 0}, "mean_difference": -0.04, "mean_absolute_difference_as_percent_of_the_mean_size": 7.9, "mean_absolute_difference_in_changes_between_members_as_percent_of_their_mean_size": 12.9}}}, {"quantity": "shift from free AcOH's O bonded to H and C, in eV", "methods_and_checks": ["Plane-wave PAW DFT in VASP 6.6.1, as the difference of total energies with and without a core hole, corrected on a surface for the hole's periodic images. Each functional takes the same structure, which r²SCAN+rVV10 in our DFT code relaxed, mostly from a learned potential's proposal. Each element's binding energies are tied to one measured line, so the functionals' agreement on their size shows little, and it's their changes between members that test them. The runs have a frozen core, and on our test molecules r²SCAN's 2p shifts of Al, Si, P and S were on average 6 to 7% larger than all-electron PySCF's, by up to 0.6 eV, and some metals' were off by as large a share or more. A small shift whose initial- and final-state parts nearly cancel can be off by a larger one. A member with unlike atoms of an element gives the sort that its note names. Unless the quantity names an element, that atom can be of another element from one member to the next, as the one that binds comes first. Outside metals each face has its own zero, its vacuum level, so a change of binding energy between faces includes that of their potentials, and spectra wouldn't show it as it stands. Members can differ in their site and coverage, and their own records have the known errors."], "members": [{"member": "bare α-Al₂O₃(1-102)", "note": "1s of O in AcOH, bonded to H and C, and to Al of the surface; counted from free AcOH's O bonded to H and C", "r²SCAN": -1.56, "HSE06": -1.58, "PBEsol": -1.57}, {"member": "hydroxylated α-Al₂O₃(1-102), with 4.1 terminal OH and 4.1 bridging OH per nm²", "note": "1s of O in AcOH, bonded to H and C, and to Al of the surface; counted from free AcOH's O bonded to H and C", "r²SCAN": -2.43, "HSE06": -2.44, "PBEsol": -2.47}], "agreement": {"margin": 0.1, "all methods": {"on_each_member's_sign": {"agree": 2, "disagree": 0}, "on_each_pair's_order": {"agree": 1, "disagree": 0}}, "HSE06 against r²SCAN": {"on_each_member's_sign": {"agree": 2, "disagree": 0}, "on_each_pair's_order": {"agree": 1, "disagree": 0}, "mean_difference": -0.015, "mean_absolute_difference_as_percent_of_the_mean_size": 0.8, "mean_absolute_difference_in_changes_between_members_as_percent_of_their_mean_size": 1.1}, "PBEsol against r²SCAN": {"on_each_member's_sign": {"agree": 2, "disagree": 0}, "on_each_pair's_order": {"agree": 1, "disagree": 0}, "mean_difference": -0.025, "mean_absolute_difference_as_percent_of_the_mean_size": 1.3, "mean_absolute_difference_in_changes_between_members_as_percent_of_their_mean_size": 3.4}}}, {"quantity": "shift from free AcOH's C bonded to 3 H and C, in eV", "methods_and_checks": ["Plane-wave PAW DFT in VASP 6.6.1, as the difference of total energies with and without a core hole, corrected on a surface for the hole's periodic images. Each functional takes the same structure, which r²SCAN+rVV10 in our DFT code relaxed, mostly from a learned potential's proposal. Each element's binding energies are tied to one measured line, so the functionals' agreement on their size shows little, and it's their changes between members that test them. The runs have a frozen core, and on our test molecules r²SCAN's 2p shifts of Al, Si, P and S were on average 6 to 7% larger than all-electron PySCF's, by up to 0.6 eV, and some metals' were off by as large a share or more. A small shift whose initial- and final-state parts nearly cancel can be off by a larger one. A member with unlike atoms of an element gives the sort that its note names. Unless the quantity names an element, that atom can be of another element from one member to the next, as the one that binds comes first. Outside metals each face has its own zero, its vacuum level, so a change of binding energy between faces includes that of their potentials, and spectra wouldn't show it as it stands. Members can differ in their site and coverage, and their own records have the known errors."], "members": [{"member": "bare α-Al₂O₃(1-102)", "note": "1s of C in AcOH, bonded to 3 H and C; counted from free AcOH's C bonded to 3 H and C", "r²SCAN": -1.08, "HSE06": -1.11, "PBEsol": -1.1}, {"member": "hydroxylated α-Al₂O₃(1-102), with 4.1 terminal OH and 4.1 bridging OH per nm²", "note": "1s of C in AcOH, bonded to 3 H and C; counted from free AcOH's C bonded to 3 H and C", "r²SCAN": -1.54, "HSE06": -1.54, "PBEsol": -1.6}], "agreement": {"margin": 0.1, "all methods": {"on_each_member's_sign": {"agree": 2, "disagree": 0}, "on_each_pair's_order": {"agree": 1, "disagree": 0}}, "HSE06 against r²SCAN": {"on_each_member's_sign": {"agree": 2, "disagree": 0}, "on_each_pair's_order": {"agree": 1, "disagree": 0}, "mean_difference": -0.015, "mean_absolute_difference_as_percent_of_the_mean_size": 1.1, "mean_absolute_difference_in_changes_between_members_as_percent_of_their_mean_size": 6.5}, "PBEsol against r²SCAN": {"on_each_member's_sign": {"agree": 2, "disagree": 0}, "on_each_pair's_order": {"agree": 1, "disagree": 0}, "mean_difference": -0.04, "mean_absolute_difference_as_percent_of_the_mean_size": 3.1, "mean_absolute_difference_in_changes_between_members_as_percent_of_their_mean_size": 8.7}}}, {"quantity": "shift from the substrate's own line, of a surface atom that the species has changed, in eV", "methods_and_checks": ["Plane-wave PAW DFT in VASP 6.6.1, as the difference of total energies with and without a core hole, corrected on a surface for the hole's periodic images. Each functional takes the same structure, which r²SCAN+rVV10 in our DFT code relaxed, mostly from a learned potential's proposal. Each element's binding energies are tied to one measured line, so the functionals' agreement on their size shows little, and it's their changes between members that test them. The runs have a frozen core, and on our test molecules r²SCAN's 2p shifts of Al, Si, P and S were on average 6 to 7% larger than all-electron PySCF's, by up to 0.6 eV, and some metals' were off by as large a share or more. A small shift whose initial- and final-state parts nearly cancel can be off by a larger one. A member with unlike atoms of an element gives the sort that its note names. Unless the quantity names an element, that atom can be of another element from one member to the next, as the one that binds comes first. Outside metals each face has its own zero, its vacuum level, so a change of binding energy between faces includes that of their potentials, and spectra wouldn't show it as it stands. Members can differ in their site and coverage, and their own records have the known errors."], "members": [{"member": "bare α-Al₂O₃(1-102)", "note": "2p3/2 of surface Al bonded to 5 O, and to O of the species", "r²SCAN": -0.01, "HSE06": 0.02, "PBEsol": 0.01}, {"member": "hydroxylated α-Al₂O₃(1-102), with 4.1 terminal OH and 4.1 bridging OH per nm²", "note": "2p3/2 of surface Al bonded to 4 O, and to O of the species", "r²SCAN": 0.76, "HSE06": 0.8, "PBEsol": 0.77}], "agreement": {"margin": 0.1, "all methods": {"on_each_member's_sign": {"agree": 1, "disagree": 0, "too_close_to_tell": 1}, "on_each_pair's_order": {"agree": 1, "disagree": 0}}, "HSE06 against r²SCAN": {"on_each_member's_sign": {"agree": 1, "disagree": 0, "too_close_to_tell": 1}, "on_each_pair's_order": {"agree": 1, "disagree": 0}, "mean_difference": 0.035, "mean_absolute_difference_as_percent_of_the_mean_size": 9.1, "mean_absolute_difference_in_changes_between_members_as_percent_of_their_mean_size": 1.3}, "PBEsol against r²SCAN": {"on_each_member's_sign": {"agree": 1, "disagree": 0, "too_close_to_tell": 1}, "on_each_pair's_order": {"agree": 1, "disagree": 0}, "mean_difference": 0.015, "mean_absolute_difference_as_percent_of_the_mean_size": 3.9, "mean_absolute_difference_in_changes_between_members_as_percent_of_their_mean_size": 1.3}}}]}